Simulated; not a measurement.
{"series": "Permittivity and gap: anatase TiO₂ with 1 Ba for Ti in 16 formula units, made neutral, in the lowest arrangement found, stress-free", "what_changes": "what makes it neutral", "about": "These values are gathered from the members' own records, and the series may have further members that aren't given here. A pair of members is compared in the methods that have both. The methods disagree on it if two put it in opposite orders, each by more than any stated margin, and it's otherwise too close to tell if one is within that margin. Signs are counted likewise. A percentage is null where the mean size is within the margin. Agreement between methods doesn't show that they're right.", "quantities": [{"quantity": "1000 over the mean static permittivity", "methods_and_checks": ["DFT in VASP at 0 K, in small ordered cells, from structures that the learned potential PET-MAD proposed. Each functional has its own relaxations. A ferroelectric cell's permittivity is that of one frozen domain. So a dopant or strain that makes it more polar can lower it here, and yet raise it at room temperature, by bringing the Curie point nearer. No such permittivity has a check against measurements. Of the checks against measurements that bear on such cells, r²SCAN+rVV10 passed 1 and missed 3, as the members' records say. It missed the check of changes with doping and alloying. A doped cell is one arrangement in one shape of cell, either of which can decide the sign of a change."], "members": [{"member": "1 O vacancy", "note": "By formal charges, its ions' shifts give a polarisation in µC/cm² of 16 in r²SCAN+rVV10, 16.1 in PBEsol and 16.1 in the LDA. Its own record lists a doubt.", "r²SCAN+rVV10": 19.9, "PBEsol": 20.0, "LDA": 14.8}, {"member": "2 F for O", "r²SCAN+rVV10": 24.1, "PBEsol": 22.4, "LDA": 26.5}, {"member": "2 Ta for Ti", "note": "By formal charges, its ions' shifts give a polarisation in µC/cm² of 4.5 in r²SCAN+rVV10, 4.2 in PBEsol and 4.2 in the LDA. Its own record lists a doubt.", "r²SCAN+rVV10": 29.2, "PBEsol": 26.5, "LDA": 30.4}, {"member": "2 interstitial H", "note": "By formal charges, its ions' shifts give a polarisation in µC/cm² of 2.5 in r²SCAN+rVV10, 3 in PBEsol and 2.4 in the LDA.", "r²SCAN+rVV10": 26.6, "PBEsol": 25.1, "LDA": 29.1}], "agreement": {"margin": 0.4, "all methods": {"on_each_member's_sign": {"agree": 4, "disagree": 0}, "on_each_pair's_order": {"agree": 6, "disagree": 0}}, "PBEsol against r²SCAN+rVV10": {"on_each_member's_sign": {"agree": 4, "disagree": 0}, "on_each_pair's_order": {"agree": 6, "disagree": 0}, "mean_difference": -1.45, "mean_absolute_difference_as_percent_of_the_mean_size": 6.0, "mean_absolute_difference_in_changes_between_members_as_percent_of_their_mean_size": 28.3}, "LDA against r²SCAN+rVV10": {"on_each_member's_sign": {"agree": 4, "disagree": 0}, "on_each_pair's_order": {"agree": 6, "disagree": 0}, "mean_difference": 0.25, "mean_absolute_difference_as_percent_of_the_mean_size": 11.2, "mean_absolute_difference_in_changes_between_members_as_percent_of_their_mean_size": 78.9}}}, {"quantity": "the permittivity between fields of ±1 MV/cm along the most polarisable axis", "methods_and_checks": ["DFT in VASP at 0 K, in small ordered cells, from structures that the learned potential PET-MAD proposed. Each functional has its own relaxations. Of the checks against measurements that bear on such cells, r²SCAN+rVV10 passed none and missed 1, as the members' records say. A doped cell is one arrangement in one shape of cell, either of which can decide the sign of a change."], "members": [{"member": "1 O vacancy", "note": "The field switches it in r²SCAN+rVV10 and PBEsol. Its own record lists a doubt.", "r²SCAN+rVV10": 79.2, "PBEsol": 82.8, "LDA": 68.1}, {"member": "2 F for O", "r²SCAN+rVV10": 48.7, "PBEsol": 52.5, "LDA": 43.7}, {"member": "2 Ta for Ti", "note": "Its own record lists a doubt.", "r²SCAN+rVV10": 43.5, "PBEsol": 49.4, "LDA": 41.2}, {"member": "2 interstitial H", "r²SCAN+rVV10": 41.7, "PBEsol": 44.3, "LDA": 37.8}], "agreement": {"margin": 2.0, "all methods": {"on_each_member's_sign": {"agree": 4, "disagree": 0}, "on_each_pair's_order": {"agree": 5, "disagree": 0, "too_close_to_tell": 1}}, "PBEsol against r²SCAN+rVV10": {"on_each_member's_sign": {"agree": 4, "disagree": 0}, "on_each_pair's_order": {"agree": 5, "disagree": 0, "too_close_to_tell": 1}, "mean_difference": 3.97, "mean_absolute_difference_as_percent_of_the_mean_size": 7.5, "mean_absolute_difference_in_changes_between_members_as_percent_of_their_mean_size": 8.6}, "LDA against r²SCAN+rVV10": {"on_each_member's_sign": {"agree": 4, "disagree": 0}, "on_each_pair's_order": {"agree": 5, "disagree": 0, "too_close_to_tell": 1}, "mean_difference": -5.58, "mean_absolute_difference_as_percent_of_the_mean_size": 10.5, "mean_absolute_difference_in_changes_between_members_as_percent_of_their_mean_size": 23.4}}}, {"quantity": "the gap, in eV", "methods_and_checks": ["DFT in VASP at 0 K, in small ordered cells, from structures that the learned potential PET-MAD proposed. Each functional has its own relaxations, but for the hybrids and any G₀W₀, which are on the r²SCAN+rVV10 structures. Of the checks against measurements that bear on such cells, HSE06 passed 1 and missed none, as the members' records say. A doped cell is one arrangement in one shape of cell, either of which can decide the sign of a change."], "members": [{"member": "1 O vacancy", "note": "Its own record lists a doubt.", "r²SCAN+rVV10": 2.61, "PBEsol": 2.22, "LDA": 2.18, "HSE06": 3.75, "dielectric-dependent hybrid": 3.66}, {"member": "2 F for O", "r²SCAN+rVV10": 2.47, "PBEsol": 2.09, "LDA": 2.07, "HSE06": 3.64, "dielectric-dependent hybrid": 3.58}, {"member": "2 Ta for Ti", "note": "Its own record lists a doubt.", "r²SCAN+rVV10": 2.14, "PBEsol": 1.77, "LDA": 1.7, "HSE06": 3.27, "dielectric-dependent hybrid": 3.29}, {"member": "2 interstitial H", "r²SCAN+rVV10": 2.44, "PBEsol": 2.05, "LDA": 2.07, "HSE06": 3.64, "dielectric-dependent hybrid": 3.55}], "agreement": {"margin": 0.02, "all methods": {"on_each_member's_sign": {"agree": 4, "disagree": 0}, "on_each_pair's_order": {"agree": 5, "disagree": 0, "too_close_to_tell": 1}}, "PBEsol against r²SCAN+rVV10": {"on_each_member's_sign": {"agree": 4, "disagree": 0}, "on_each_pair's_order": {"agree": 6, "disagree": 0}, "mean_difference": -0.383, "mean_absolute_difference_as_percent_of_the_mean_size": 15.8, "mean_absolute_difference_in_changes_between_members_as_percent_of_their_mean_size": 4.9}, "LDA against r²SCAN+rVV10": {"on_each_member's_sign": {"agree": 4, "disagree": 0}, "on_each_pair's_order": {"agree": 5, "disagree": 0, "too_close_to_tell": 1}, "mean_difference": -0.41, "mean_absolute_difference_as_percent_of_the_mean_size": 17.0, "mean_absolute_difference_in_changes_between_members_as_percent_of_their_mean_size": 16.7}, "HSE06 against r²SCAN+rVV10": {"on_each_member's_sign": {"agree": 4, "disagree": 0}, "on_each_pair's_order": {"agree": 5, "disagree": 0, "too_close_to_tell": 1}, "mean_difference": 1.16, "mean_absolute_difference_as_percent_of_the_mean_size": 48.0, "mean_absolute_difference_in_changes_between_members_as_percent_of_their_mean_size": 16.7}, "dielectric-dependent hybrid against r²SCAN+rVV10": {"on_each_member's_sign": {"agree": 4, "disagree": 0}, "on_each_pair's_order": {"agree": 6, "disagree": 0}, "mean_difference": 1.1, "mean_absolute_difference_as_percent_of_the_mean_size": 45.8, "mean_absolute_difference_in_changes_between_members_as_percent_of_their_mean_size": 20.8}}}]}